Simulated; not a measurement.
{"formula": "Mg(NO3)3", "space_group": "Cc", "property": "surface energy and work function", "of": {"face": "(1 0 0)", "terminations": ["O, with O at 0.76 Å and N at 0.88 Å beneath it as cut", "O, with N at 0.59 Å beneath it as cut"]}, "method": {"name": "r²SCAN on a slab", "program": "dft", "known_error": "In our r²SCAN tests on four faces of Fe and Ni, work functions were 0.25 to 1.0 eV too low, and Fe's mean surface energy matched measurement; other magnets' are untested."}, "notes": ["The slab was started in the crystal's magnetic order, and no other was tried at the face.", "The surface stress is rough: in our test on one face of a metal, it went from 0.8 to 1.9 N/m with the mesh and the thickness.", "The cut breaks 3.3 Mg–O (2.08 Å) bonds per nm², for the two new faces together.", "The slab's two sides differ, so its energy and stress are their means, and any pair of numbers is in the order of the terminations.", "The slab is bare and stoichiometric. A learned potential (PET-OMat) chose its cut and starting positions, from which r²SCAN relaxed it, with its middle held. A reconstruction may have been missed, and no other thickness was tried.", "The remaining notes are on the crystal's structure and ground state.", "r²SCAN can give a metal moments that are too large, or that the real one lacks, and can choose the wrong order."], "caution": "Some of these results are doubtful; see the notes after them.", "structure": {"cell": {"a": 13.819, "b": 6.774, "c": 8.842, "beta": 122.26}, "sites": [["Mg", "4a", 0, 0.2199, 0], ["N", "4a", 0.0671, 0.1684, 0.7185], ["N", "4a", 0.2491, 0.3878, 0.2039], ["N", "4a", 0.432, 0.0399, 0.7252], ["O", "4a", 0.0256, 0.1051, 0.8052], ["O", "4a", 0.0565, 0.0692, 0.5924], ["O", "4a", 0.1179, 0.3276, 0.7572], ["O", "4a", 0.1736, 0.2707, 0.1828], ["O", "4a", 0.2382, 0.5094, 0.582], ["O", "4a", 0.3382, 0.4017, 0.3563], ["O", "4a", 0.3603, 0.0629, 0.1023], ["O", "4a", 0.4681, 0.0029, 0.3857], ["O", "4a", 0.4718, 0.1928, 0.6979]], "relaxed_in": "r²SCAN", "starting_structure": "a calculated one from the Alexandria database", "slab": {"atoms": 52, "thickness_A": 11.7, "surface_cell": {"a": 6.77, "b": 8.84, "gamma": 90.0}}}, "values": {"mean_surface_energy_J_per_m2": 0.056, "work_function_eV": [7.89, 8.02], "mean_tensile_surface_stress_averaged_over_directions_N_per_m": 0.2, "outer_atoms_move_out_from_slab_middle_A": [{"O": -0.59}, {"O": 0.29}]}, "ground_state": {"method": "r²SCAN", "program": "dft", "energy_above_hull_meV_per_atom": 94, "magnetic_order": "ferromagnetic", "kind_of_order_is_decided_in_this_method": false}, "notes_on_the_results": {"notes": ["Relaxing moves O atoms by up to 1.4 Å, so the values are of a face that has rearranged, and may no longer end as it was cut.", "The surface energy is so low that long-range dispersion forces, which r²SCAN lacks, may add much to it.", "The atoms of so soft a crystal can stay where the learned potential left them, with forces under the limit, so the outer atoms' moves are unsure.", "Another cut of this face gives 0.1 J/m², as the mean of its two sides.", "The remaining notes are on the crystal's structure and ground state.", "The magnetic order is undecided, since a rougher run with opposed spins, which are slight within the atomic spheres, ended near or below parallel spins and wasn't followed up.", "The ground state's Fermi level lies about 0.1 eV below a gap of about 3.6 eV, with 2 holes between them for every 26 atoms. The crystal's carriers and moments are those of holes in its anions' p bands. A functional without exact exchange spreads such holes too far, and so can a hybrid on the same symmetric structure. A real crystal would probably trap them, on single anions or in bonds between two, and not be a magnetic metal."]}, "run_times": {"this_property": ["The learned potential PET-OMat, first guess at the structure, which DFT may not use (26 atoms): 14 s on 4 vCPUs (Intel Xeon).", "The learned potential PET-OMat, screening and relaxations of candidate slabs, 4 runs: from 1.9 min (at most 96 atoms, 1 face) to 7.1 min (at most 96 atoms, 10 faces) on 16 vCPUs (AMD EPYC), summing to 18 min.", "r²SCAN relaxation in a fixed cell, 6 runs (52 atoms, 30 k-points, spin-polarised, cell with vacuum): from 4.0 min (13 steps) to 21 min (12 steps) on 16 vCPUs, summing to 53 min.", "r²SCAN single point, 9 runs (spin-polarised): from 1.7 min to 6.1 min (both of those: 52 atoms, 56 k-points, cell with vacuum) on 16 vCPUs, summing to 37 min.", "Together these used 29 vCPU-hours.", "These runs were for 6 cuts of its faces together."]}}